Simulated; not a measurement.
{"series": "The P–Sc system: Hall coefficients", "what_changes": "the structure, and the share of Sc where the formulas differ", "about": "These values are gathered from the members' own records, and the series may have further members that aren't given here. A pair of members is compared in the methods that have both. The methods disagree on it if two put it in opposite orders, each by more than any stated margin, and it's otherwise too close to tell if one is within that margin. Signs are counted likewise. A percentage is null where the mean size is within the margin. Agreement between methods doesn't show that they're right.", "quantities": [{"quantity": "the mean weak-field Hall coefficient at 295 K, for equal mean free paths, in 1e-10 m³/C", "methods_and_checks": ["Plane-wave PAW DFT, on perfect crystals at zero pressure, some of which may really be disordered, or stable only at another pressure or temperature. The main method is r²SCAN. Every method takes the main one's 0 K lattice. The transport is semiclassical, and the scattering isn't calculated: all states are assumed to have equal paths. The mean is a third of the Hall tensor's trace, and is negative for electrons. Our Hall coefficients missed their lab check, which was fixed beforehand for equal paths. In 15 nonmagnetic compounds at room temperature, two of them silicides and none an aluminide, the main method's differed from the measured ones by a median 59%, with one sign wrong, and 5 of 14 elements' signs were wrong too. For equal times the compounds' differed by 57%, with no sign wrong. With the phonons' own scattering they differed by 39%, with no sign wrong, in the 14 that gave a value. Most of the measurements are of films or were read off figures, and three doubtful ones were left out. Other studies of three of our worst misses, which we looked for only afterwards, differ from those used by up to tenfold and lie nearer to ours, so these figures may overstate our errors up to twofold."], "members": [{"member": "ScP (Fm-3m)", "note": "The mean Hall coefficient's sign depends on the scattering: r²SCAN's for equal paths is the opposite of that for the phonons' own scattering in PBEsol, and so may be wrong. In r²SCAN its bands' parts of the mean Hall coefficient for equal paths nearly cancel, so unequal scattering could change even its sign.", "r²SCAN": -5.6, "PBEsol": -4.25, "LAK": -7.26, "HSE06": -7.52}, {"member": "Sc3P2 (Pnma)", "note": "In HSE06 the program warned of a possible lower state, with a gap or unpaired spins, though true metals can get that warning too. None was searched for. The mean Hall coefficient's sign depends on the scattering: r²SCAN's for equal paths is the opposite of that for equal times, and so may be wrong. In r²SCAN its ρλ differs 3.7-fold between directions, so a polycrystal's Hall coefficient can lie far from this mean.", "r²SCAN": -3.72, "PBEsol": -1.62, "LAK": -3.35, "HSE06": -4.08}, {"member": "Sc3P (Pnma)", "note": "In HSE06 the program warned of a possible lower state, with a gap or unpaired spins, though true metals can get that warning too. None was searched for. The mean Hall coefficient's sign depends on the scattering: r²SCAN's for equal paths is the opposite of that for equal times, and so may be wrong. In r²SCAN its bands' parts of the mean Hall coefficient for equal paths nearly cancel, so unequal scattering could change even its sign.", "r²SCAN": -1.1, "PBEsol": -1.72, "LAK": 1.06, "HSE06": 2.2}], "agreement": {"margin": 0.05, "all methods": {"on_each_member's_sign": {"agree": 2, "disagree": 1}, "on_each_pair's_order": {"agree": 2, "disagree": 1}}, "PBEsol against r²SCAN": {"on_each_member's_sign": {"agree": 3, "disagree": 0}, "on_each_pair's_order": {"agree": 2, "disagree": 1}, "mean_difference": 0.943, "mean_absolute_difference_as_percent_of_the_mean_size": 39.1, "mean_absolute_difference_in_changes_between_members_as_percent_of_their_mean_size": 60.4}, "LAK against r²SCAN": {"on_each_member's_sign": {"agree": 2, "disagree": 1}, "on_each_pair's_order": {"agree": 3, "disagree": 0}, "mean_difference": 0.29, "mean_absolute_difference_as_percent_of_the_mean_size": 40.2, "mean_absolute_difference_in_changes_between_members_as_percent_of_their_mean_size": 84.9}, "HSE06 against r²SCAN": {"on_each_member's_sign": {"agree": 2, "disagree": 1}, "on_each_pair's_order": {"agree": 3, "disagree": 0}, "mean_difference": 0.34, "mean_absolute_difference_as_percent_of_the_mean_size": 53.6, "mean_absolute_difference_in_changes_between_members_as_percent_of_their_mean_size": 116.0}}}, {"quantity": "the mean weak-field Hall coefficient at 295 K, for equal relaxation times, in 1e-10 m³/C", "methods_and_checks": ["Plane-wave PAW DFT, on perfect crystals at zero pressure, some of which may really be disordered, or stable only at another pressure or temperature. The main method is r²SCAN. Every method takes the main one's 0 K lattice. The transport is semiclassical, and the scattering isn't calculated: all states are assumed to have equal times. The mean is a third of the Hall tensor's trace, and is negative for electrons. Our Hall coefficients missed their lab check, which was fixed beforehand for equal paths. In 15 nonmagnetic compounds at room temperature, two of them silicides and none an aluminide, the main method's differed from the measured ones by a median 59%, with one sign wrong, and 5 of 14 elements' signs were wrong too. For equal times the compounds' differed by 57%, with no sign wrong. With the phonons' own scattering they differed by 39%, with no sign wrong, in the 14 that gave a value. Most of the measurements are of films or were read off figures, and three doubtful ones were left out. Other studies of three of our worst misses, which we looked for only afterwards, differ from those used by up to tenfold and lie nearer to ours, so these figures may overstate our errors up to twofold."], "members": [{"member": "ScP (Fm-3m)", "note": "The mean Hall coefficient's sign depends on the scattering: r²SCAN's for equal paths is the opposite of that for the phonons' own scattering in PBEsol, and so may be wrong. In r²SCAN its bands' parts of the mean Hall coefficient for equal paths nearly cancel, so unequal scattering could change even its sign.", "r²SCAN": -0.889, "PBEsol": -2.67, "LAK": 1.54, "HSE06": 0.375}, {"member": "Sc3P2 (Pnma)", "note": "In HSE06 the program warned of a possible lower state, with a gap or unpaired spins, though true metals can get that warning too. None was searched for. The mean Hall coefficient's sign depends on the scattering: r²SCAN's for equal paths is the opposite of that for equal times, and so may be wrong. In r²SCAN its ρλ differs 3.7-fold between directions, so a polycrystal's Hall coefficient can lie far from this mean.", "r²SCAN": 0.689, "PBEsol": 1.4, "LAK": 1.32, "HSE06": 1.64}, {"member": "Sc3P (Pnma)", "note": "In HSE06 the program warned of a possible lower state, with a gap or unpaired spins, though true metals can get that warning too. None was searched for. The mean Hall coefficient's sign depends on the scattering: r²SCAN's for equal paths is the opposite of that for equal times, and so may be wrong. In r²SCAN its bands' parts of the mean Hall coefficient for equal paths nearly cancel, so unequal scattering could change even its sign.", "r²SCAN": 11.5, "PBEsol": 8.01, "LAK": 12.6, "HSE06": 16.2}], "agreement": {"margin": 0.05, "all methods": {"on_each_member's_sign": {"agree": 2, "disagree": 1}, "on_each_pair's_order": {"agree": 2, "disagree": 1}}, "PBEsol against r²SCAN": {"on_each_member's_sign": {"agree": 3, "disagree": 0}, "on_each_pair's_order": {"agree": 3, "disagree": 0}, "mean_difference": -1.52, "mean_absolute_difference_as_percent_of_the_mean_size": 45.7, "mean_absolute_difference_in_changes_between_members_as_percent_of_their_mean_size": 33.9}, "LAK against r²SCAN": {"on_each_member's_sign": {"agree": 2, "disagree": 1}, "on_each_pair's_order": {"agree": 2, "disagree": 1}, "mean_difference": 1.39, "mean_absolute_difference_as_percent_of_the_mean_size": 31.8, "mean_absolute_difference_in_changes_between_members_as_percent_of_their_mean_size": 14.5}, "HSE06 against r²SCAN": {"on_each_member's_sign": {"agree": 2, "disagree": 1}, "on_each_pair's_order": {"agree": 3, "disagree": 0}, "mean_difference": 2.3, "mean_absolute_difference_as_percent_of_the_mean_size": 52.9, "mean_absolute_difference_in_changes_between_members_as_percent_of_their_mean_size": 30.3}}}, {"quantity": "the transverse magnetoresistance at 295 K, in 10 T and for a path of 10 nm, in %", "methods_and_checks": ["Plane-wave PAW DFT, on perfect crystals at zero pressure, some of which may really be disordered, or stable only at another pressure or temperature. The main method is r²SCAN. Every method takes the main one's 0 K lattice. The transport is semiclassical, and the scattering isn't calculated: all states are assumed to have equal paths. It's a mean over three axes at right angles, and has no lab check."], "members": [{"member": "ScP (Fm-3m)", "r²SCAN": 1.3, "PBEsol": 1.0, "LAK": 1.5, "HSE06": 1.5}, {"member": "Sc3P2 (Pnma)", "note": "In HSE06 the program warned of a possible lower state, with a gap or unpaired spins, though true metals can get that warning too. None was searched for.", "r²SCAN": 1.3, "PBEsol": 1.7, "LAK": 1.2, "HSE06": 1.1}, {"member": "Sc3P (Pnma)", "note": "In HSE06 the program warned of a possible lower state, with a gap or unpaired spins, though true metals can get that warning too. None was searched for.", "r²SCAN": 4.0, "PBEsol": 3.6, "LAK": 4.3, "HSE06": 5.5}], "agreement": {"margin": 0.01, "all methods": {"on_each_member's_sign": {"agree": 3, "disagree": 0}, "on_each_pair's_order": {"agree": 2, "disagree": 1}}, "PBEsol against r²SCAN": {"on_each_member's_sign": {"agree": 3, "disagree": 0}, "on_each_pair's_order": {"agree": 2, "disagree": 0, "too_close_to_tell": 1}, "mean_difference": -0.1, "mean_absolute_difference_as_percent_of_the_mean_size": 16.7, "mean_absolute_difference_in_changes_between_members_as_percent_of_their_mean_size": 29.6}, "LAK against r²SCAN": {"on_each_member's_sign": {"agree": 3, "disagree": 0}, "on_each_pair's_order": {"agree": 2, "disagree": 0, "too_close_to_tell": 1}, "mean_difference": 0.133, "mean_absolute_difference_as_percent_of_the_mean_size": 9.1, "mean_absolute_difference_in_changes_between_members_as_percent_of_their_mean_size": 14.8}, "HSE06 against r²SCAN": {"on_each_member's_sign": {"agree": 3, "disagree": 0}, "on_each_pair's_order": {"agree": 2, "disagree": 0, "too_close_to_tell": 1}, "mean_difference": 0.5, "mean_absolute_difference_as_percent_of_the_mean_size": 28.8, "mean_absolute_difference_in_changes_between_members_as_percent_of_their_mean_size": 63.0}}}]}